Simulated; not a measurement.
{"formula": "CdBe2Se3", "space_group": "Fdd2", "property": "point defect", "of": {"defect": "interstitial Se"}, "method": {"name": "HSE06 supercell at one k-point, with the atoms held where r²SCAN left them after a search in PBEsol, and corrected for its size", "program": "VASP 6.6.1, with our DFT code for the band gap and the permittivities, and pydefect 0.10.1 for the correction"}, "notes": ["Charges from +2 to −2 were calculated, in a supercell of 72 atoms whose images lie 10.8 Å apart. There, at one mean-value k-point, away from Γ, VASP relaxed 16 defect structures with PBEsol, and then, with r²SCAN, the best at each charge that the defect held. A relaxation stops, often at its first step in the second functional, once it is predicted to gain under 4 meV more in the first or 8 meV in the second, and that gain is counted. One that runs out of steps may have up to 50 meV left. The size correction (after Kumagai and Oba) uses a static permittivity of 8.8 to 9.3 by axis.", "VASP then ran HSE06 on six of the defect's structures and on the perfect cell, with the atoms held. Those are the states that were stable in r²SCAN or might become so, and the hybrid hasn't tested any other charge. The valence-band top is the perfect cell's highest level, moved by r²SCAN's step from its k-point to the true top, and the gap of 3.3 eV is HSE06's by our DFT code.", "Each charge's spin was chosen at a k-point that splits degenerate levels, and in PBEsol unless another came close there, so a higher one may be the true one. Only its likeliest places were calculated, so a lower one may have been missed. Only the nearest neighbours are listed, so longer bonds may be left out.", "The remaining notes are on the crystal's structure and ground state.", "The gap in r²SCAN is typically 20 to 30% too narrow, by our tests."], "caution": "Some of these results are doubtful; see the notes after them.", "values": {"host_band_gap_eV": 3.34, "stable_charges": [2, 1, 0, -2], "transition_levels": [{"charges": "+2/+1", "above_valence_band_eV": 0.31, "below_conduction_band_eV": 3.03}, {"charges": "+1/0", "above_valence_band_eV": 0.52, "below_conduction_band_eV": 2.82}, {"charges": "0/-2", "above_valence_band_eV": 2.49, "below_conduction_band_eV": 0.85}]}, "structure": {"cell": {"a": 7.817, "b": 23.376, "c": 10.769}, "sites": [["Cd", "16b", 0.0056, 0.172, 0], ["Be", "8a", 0, 0, 0.0007], ["Be", "8a", 0, 0, 0.4989], ["Be", "16b", 0.0016, 0.1649, 0.4972], ["Se", "16b", 0.0033, 0.2635, 0.1389], ["Se", "16b", 0.0268, 0.4243, 0.6218], ["Se", "16b", 0.0283, 0.082, 0.6102]], "relaxed_in": "r²SCAN", "starting_structure": "a calculated one from the Alexandria database"}, "ground_state": {"method": "r²SCAN", "program": "our DFT code", "energy_above_hull_meV_per_atom": 52, "magnetic_order": "none"}, "notes_on_the_results": {"notes": ["As the Fermi level rises through the gap, the defect's charge goes from +2 to +1, then 0, then −2. (+2/+1) lies 0.31 eV above the valence-band top and 3.03 eV below the conduction-band bottom. (+1/0) lies 0.52 eV above the valence-band top and 2.82 eV below the conduction-band bottom. (0/−2) lies 2.49 eV above the valence-band top and 0.85 eV below the conduction-band bottom. It takes more than one electron at once (negative U), and there the charge −1 lies 0.31 eV higher.", "Counting from the valence-band top, the study from r²SCAN's energies, in the same gap, has (+2/+1) at 0.30 eV; (+1/0) at 0.58 eV; (0/−2) at 2.46 eV.", "At a charge of −2, it has 2 Be at 2.15 Å and 2 Cd at 2.52 to 2.94 Å, and one Se atom has moved 0.9 Å away from it. At a charge of 0, it has 1 Be at 2.08 Å, 1 Se at 2.31 Å and 1 Cd at 2.76 Å, and one Se atom has moved 1.0 Å away from it. At a charge of +1, with one unpaired electron and 79% of the atoms' spin on three Se, it has 1 Be at 2.10 Å and 2 Se at 2.46 to 2.49 Å, and one Be atom has moved 0.9 Å away from it. At a charge of +2, it has 1 Be at 2.12 Å and 2 Se at 2.40 to 2.42 Å, and one Be atom has moved 1.1 Å away from it.", "The charge +1 is stable by only 0.11 eV, which is within this method's error, so it may not be stable at all. HSE06 often makes so wide a gap too narrow, by a few tenths of an eV or, in the widest, by over 2 eV, so levels may lie further from one edge or both than is given, and one just inside the true gap may be missed."], "on_the_method": {"known_error": "This sort of defect wasn't checked systematically, but donors' levels deeper than 0.1 eV were 0.3 eV from measured ones on average, and anion vacancies' 0.5 eV."}}, "run_times": {"this_property": ["Our DFT code, r²SCAN single point (24 atoms, 25 k-points): 26 s on 4 vCPUs (AMD EPYC).", "Our DFT code, HSE06 single point with band energies (24 atoms, 25 k-points, bands at 2 k-points): 4.1 min on 16 vCPUs (AMD EPYC).", "Our DFT code, r²SCAN single point with band energies (24 atoms, 48 k-points, bands at 4 k-points): 36 s on 4 vCPUs (AMD EPYC).", "Our DFT code, r²SCAN DFPT Γ-point phonons, permittivity and Born charges with their ground state (24 atoms, 32 k-points, further k-points of its own for the field's response): 3.4 min on 16 vCPUs (AMD EPYC).", "pydefect, finite-size charge corrections, 27 runs: 2 to 5 s each on 4 vCPUs, summing to 72 s.", "Its runs, timed or not, include those on the perfect crystal, and the semilocal search for the defect's structures."]}}